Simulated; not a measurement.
{"formula": "Ag2CdGeTeSe3", "space_group": "Cm", "property": "surface energy and band edges", "of": {"face": "(1 1 -1)", "terminations": ["half a plane of Se, with Cd at 0.80 Å, Se at 1.57 Å and Ag at 1.97 Å beneath it as cut", "half a plane of Se, with Ag at 0.47 Å beneath it as cut"]}, "method": {"name": "r²SCAN+rVV10 on a slab", "program": "dft"}, "notes": ["The cut leaves half of one plane on each side, and a face that ends in a whole plane can have very different values.", "The cut breaks 4.9 Ag–Se (2.61 to 2.64 Å), 3.7 Cd–Se (2.68 to 2.69 Å) and 1.2 Ge–Se (2.37 Å) bonds per nm², for the two new faces together.", "The slab's two sides differ, so its energy and stress are their means, and any pair of numbers is in the order of the terminations.", "The slab is bare and stoichiometric. A learned potential (PET-OMat) chose its cut.", "The values leave out spin–orbit coupling.", "The remaining notes are on the crystal's structure and ground state.", "r²SCAN+rVV10 puts Cu's and Ag's filled d levels too high, so such a compound's gap is typically 0.6 to 1.1 eV too narrow, and can close."], "caution": "Some of these results are doubtful; see the notes after them.", "structure": {"cell": {"a": 8.529, "b": 8.358, "c": 7.38, "beta": 124.12}, "sites": [["Ag", "4b", 0, 0.2287, 0], ["Cd", "2a", 0.4705, 0, 0.4801], ["Ge", "2a", 0.9653, 0, 0.4816], ["Te", "2a", 0.3313, 0, 0.7476], ["Se", "2a", 0.8499, 0, 0.7087], ["Se", "4b", 0.3644, 0.2721, 0.2451]], "relaxed_in": "r²SCAN+rVV10", "starting_structure": "a calculated one from the Open Quantum Materials Database", "slab": {"atoms": 64, "thickness_A": 21.3, "surface_cell": {"a": 7.4, "b": 11.39, "gamma": 104.4}}}, "values": {"mean_surface_energy_J_per_m2": null, "ionisation_energy_eV": null, "electron_affinity_eV": null}, "ground_state": {"method": "r²SCAN+rVV10", "program": "dft", "energy_above_hull_meV_per_atom": 40, "magnetic_order": "none"}, "notes_on_the_results": {"notes": ["As cut, the slab seems to have an electric field inside, from a polar cut or from charge that passes between its sides, and it wasn't relaxed. Another termination of this face needn't have one. Such a field tilts a slab's levels, and makes its energy depend on its thickness. So its figures are unreliable, and none is given as a value."], "on_the_method": {"known_error": "None applies, since it gives no value."}}, "run_times": {"this_property": ["The learned potential PET-OMat, first guess at the structure, which DFT may not use (8 atoms): 13 s on 4 vCPUs (AMD EPYC).", "The learned potential PET-OMat, screening and relaxations of candidate slabs, 4 runs (at most 128 atoms): from 48 s (1 face) to 3.6 min (14 faces) on 16 vCPUs, summing to 6.7 min.", "r²SCAN+rVV10 single point, 30 runs: from 21 s (32 atoms, 6 k-points, cell with vacuum) to 9.7 min (96 atoms, 25 k-points, cell with vacuum) on 16 vCPUs, summing to 77 min.", "r²SCAN+rVV10 single point, 2 runs (8 atoms, 150 k-points): 17 to 21 s each on 4 vCPUs (AMD EPYC).", "r²SCAN+rVV10 relaxation in a fixed cell, 7 runs (cell with vacuum): from 64 s (32 atoms, 8 k-points, 6 steps) to 3.7 min (64 atoms, 6 k-points, 9 steps) on 16 vCPUs (AMD EPYC), summing to 16 min.", "r²SCAN+rVV10 single point with band energies, 3 runs (cell with vacuum): from 3.5 min (48 atoms, 15 k-points, bands at 22 k-points) to 3.8 min (64 atoms, 12 k-points, bands at 17 k-points) on 16 vCPUs (AMD EPYC), summing to 11 min.", "r²SCAN+rVV10 single point with band energies, 2 runs (8 atoms, bands at 1 k-point): 16 s (75 k-points) and 19 s (100 k-points) on 4 vCPUs (AMD EPYC).", "HSE06 single point with band energies, 2 runs (8 atoms, 75 k-points): 38 s (bands at 1 k-point) and 47 s (bands at 5 k-points) on 16 vCPUs (AMD EPYC).", "HSE06 single point, 2 runs: 2.2 min (8 atoms, 75 k-points) and 24 min (32 atoms, 6 k-points, cell with vacuum) on 16 vCPUs.", "HSE06 single point, 2 runs (48 atoms, 6 k-points, cell with vacuum): 43 to 51 min each on 32 vCPUs (AMD EPYC).", "Together these used 87 vCPU-hours.", "These runs were for 7 cuts of its faces together."]}}